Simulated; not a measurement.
{"property": "migration barrier of a dopant or an impurity", "host": "ZrN", "host_structure": "rock-salt", "guest": "C", "defect": "interstitial C", "definition": "The highest point of the lowest path that was found on which the guest can travel without end in at least one direction, counted from the defect's lowest form (a form is a relaxed local minimum). As for diffusion in equilibrium, the path needn't pass through that form, though a guest that starts there has to get out of it first. The guest may take a host atom's site while that atom stays beside it (within 3.3 Å for the lowest form, unless the path has a lower one, and about 4.7 Å on the way). It leaves out the energy to form the defect, and any trapping at others.", "method": "Plane-wave PAW DFT in our DFT code, on the host's r²SCAN lattice, with the supercell fixed and all atoms free. Forms were relaxed from many starts and joined by climbing-image elastic bands, in r²SCAN at 420 eV, in 128 sites with 2×2×2 k-points. In all it took 32 relaxations and 29 bands in r²SCAN. r²SCAN's barrier is from single points on the deciding structures, at 520 eV with 4×4×4 k-points. It has no spin polarisation. There is no zero-point, thermal, spin–orbit or added dispersion term.", "known_errors": "r²SCAN missed 13 measured barriers of H, C, N and O in elemental metals by 0.18 eV on average (at worst 0.60 too high). No compound was checked. The search can miss a lower form or path. A second one, with other random starts and twice the effort, moved 3 of 97 barriers by over 0.1 eV. VASP, on the same structures, came within 0.02 eV of 18 r²SCAN barriers of closed-shell defects in hosts with a gap, on average, and 0.11 at worst.", "migration_barrier_eV": {"r2SCAN": 2.18}, "r2SCAN_barrier_is_for_travel": "in all three dimensions", "directions": {"about": "These are r²SCAN's as relaxed, and those by extent count from form A. Directions and planes are in the conventional cell, and stand for their equivalents, which together may span more dimensions than one path does. All but the lowest had a lighter search, and so are upper bounds.", "r2SCAN_barriers_by_extent_of_travel_eV": {"in all three dimensions": 2.15}}, "path": {"about": "Structures and energies here are r²SCAN's as relaxed, before the final single points, and energies count from form A. A letter stands for all of a form's copies by symmetry, and a hop may be taken either way. Up to five of the lowest forms are listed, with those on the path. Other atoms than those named may lie well off their sites.", "forms": {"A": {"r2SCAN_energy_eV": 0.0, "is": "C on a site of N, with a displaced N atom 1.4 Å from it. Nearest to the guest are 1 N at 1.43 Å."}, "B": {"r2SCAN_energy_eV": 0.2, "is": "C 0.6 Å from a site of N, with a displaced N atom 1.3 Å from it. Nearest to the guest are 1 N at 1.29 Å and 1 Zr at 1.96 Å."}, "C": {"r2SCAN_energy_eV": 1.59, "is": "C between the sites. Nearest to the guest are 1 N at 1.42 Å and 3 Zr at 2.05 Å."}, "D": {"r2SCAN_energy_eV": 1.86, "is": "C between the sites. Nearest to the guest are 4 Zr at 2.02 to 2.03 Å and 4 N at 2.30 to 2.31 Å."}, "E": {"r2SCAN_energy_eV": 13.07, "is": "C between the sites, with a displaced Zr atom 2.2 Å from it. Nearest to the guest are 2 N at 1.35 to 1.48 Å."}}, "hops": [{"hop": 1, "between": ["D", "A"], "largest_moves": "C by 2.0 Å and N by 1.1 Å", "r2SCAN_energies_along_it_eV": [1.86, 2.15, 1.61, 0.91, 0.32, 0.34, -0.05], "is_the_highest": true}, {"hop": 2, "between": ["D", "B"], "largest_moves": "C by 1.7 Å", "r2SCAN_energies_along_it_eV": [1.86, 2.15, 1.58, 1.51, 0.79, 0.21]}], "a_sequence_of_hops_that_repeats": [1, 2, 2, 1], "at_the_highest_saddle": "Nearest to the guest are 1 N at 1.87 Å and 4 Zr at 2.02 to 2.20 Å."}, "r2SCAN_as_relaxed_by_sites_in_the_supercell_eV": {"128": 2.15}, "structures": {"about": "The cells are the host's r²SCAN ones. The atoms are those within 4.5 Å of the guest, in Å from it, as r²SCAN relaxed them. The saddle needn't lie beside the lowest form.", "space_group": "Fm-3m (225)", "conventional_cell_ang": [[4.586, 0.0, 0.0], [0.0, 4.586, 0.0], [0.0, 0.0, 4.586]], "supercell_ang": [[0.0, 9.172, 9.172], [9.172, 0.0, 9.172], [9.172, 9.172, 0.0]], "lowest_form": ["C 0.00 0.00 0.00", "N 0.82 0.82 0.82", "Zr -0.01 -2.31 -0.01", "Zr -0.01 -0.01 -2.31", "Zr -2.31 -0.01 -0.01", "Zr -0.07 -0.07 2.41", "Zr 2.41 -0.07 -0.07", "Zr -0.07 2.41 -0.07", "N 0.02 -2.30 -2.30", "N -2.30 -2.30 0.02", "N -2.30 0.02 -2.30", "N 2.32 -2.32 0.00", "N 0.00 -2.31 2.32", "N -2.32 0.00 2.32", "N 2.32 0.00 -2.32", "N 0.00 2.32 -2.32", "N -2.32 2.32 0.00", "N 2.43 -0.10 2.43", "N -0.10 2.43 2.43", "N 2.43 2.43 -0.10", "Zr 2.18 2.18 2.18", "Zr -2.28 -2.28 -2.28", "Zr 2.30 -2.30 -2.30", "Zr -2.30 -2.30 2.30", "Zr -2.30 2.30 -2.30", "Zr 2.31 -2.30 2.31", "Zr 2.31 2.31 -2.30", "Zr -2.30 2.31 2.31"], "highest_saddle": ["C 0.00 0.00 0.00", "N 1.08 1.08 -1.08", "Zr 1.03 1.03 1.40", "Zr -1.41 1.02 -1.03", "Zr 1.02 -1.41 -1.03", "Zr -1.27 -1.27 1.27", "N -1.49 1.11 1.49", "N 1.11 -1.49 1.49", "N -1.49 -1.49 -1.12", "Zr 0.97 3.28 -0.98", "Zr 3.28 0.97 -0.98", "Zr 0.98 0.98 -3.29", "N 0.96 3.27 1.33", "N 3.27 0.96 1.33", "N -1.33 3.27 -0.97", "N 3.27 -1.33 -0.97", "N -1.33 0.97 -3.28", "N 0.97 -1.33 -3.28", "Zr -1.34 3.27 1.33", "Zr 3.27 -1.34 1.33", "Zr -1.34 -1.34 -3.28", "N 0.97 0.97 3.64", "N -3.65 0.97 -0.97", "N 0.97 -3.65 -0.97", "Zr -1.33 0.96 3.64", "Zr 0.96 -1.33 3.64", "Zr -3.65 0.96 1.33", "Zr 0.96 -3.65 1.33", "Zr -1.33 -3.65 -0.97", "Zr -3.65 -1.33 -0.97", "N -1.32 -1.32 3.59", "N -3.60 -1.32 1.32", "N -1.32 -3.60 1.32"]}, "warnings_in_any_run_including_those_set_aside": {"cutoff_below_recommended": "The cutoff of 420 eV is below the recommended 500 eV.", "neb_end_point": "The last end point has a residual force of 0.119 eV/Å, so the barrier from this end point is underestimated.", "neb_electronic_states": "The barrier may be based on energies from two different electronic states."}, "run_times": ["a stretch of the search, which is many r²SCAN relaxations and elastic bands, in our DFT code, 5 runs (129 atoms): 1,518 to 6,338 s each on 16 vCPUs (AMD EPYC).", "r²SCAN single point, at the higher cutoff and on the finer mesh, in our DFT code, 3 runs (129 atoms): 357 to 389 s each on 16 vCPUs (AMD EPYC)."]}